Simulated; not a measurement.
{"formula": "Ba10NiTi8NbO30", "space_group": "I4/mmm", "property": "magnetic moments under pressure", "method": {"name": "r²SCAN+U (U = 2.4 eV on Ni and 1.4 eV on Ti), from cells of slightly less and more volume with the shape and atoms relaxed, at 0 K", "program": "dft", "known_error": "In our tests of r²SCAN on three strongly magnetic metals, the net moment's fall with pressure was within 12% of the measured one in two of them, but three times too small in YFe₂, and in 29 crystals whose d ln m/d ln V was 1 or more, another meta-GGA found no magnetic order in half, and typically differed by a factor of two in the rest."}, "notes": ["The remaining notes are on the crystal's structure and ground state.", "r²SCAN+U can choose the wrong magnetic order, or give one to a crystal that really has none."], "caution": "Some of these results are doubtful; see the notes after them.", "structure": {"cell": {"a": 5.64, "c": 40.75}, "sites": [["Ba", "4d", 0, 0.5, 0.25], ["Ba", "8g", 0, 0.5, 0.0503], ["Ba", "8g", 0, 0.5, 0.1502], ["Ni", "2a", 0, 0, 0], ["Ti", "4e", 0, 0, 0.0977], ["Ti", "4e", 0, 0, 0.1976], ["Ti", "4e", 0, 0, 0.2975], ["Ti", "4e", 0, 0, 0.3973], ["Nb", "2b", 0, 0, 0.5], ["O", "4e", 0, 0, 0.0529], ["O", "4e", 0, 0, 0.1522], ["O", "4e", 0, 0, 0.2517], ["O", "4e", 0, 0, 0.3512], ["O", "4e", 0, 0, 0.4506], ["O", "8h", 0.2506, 0.2506, 0], ["O", "16m", 0.2503, 0.2503, 0.1006], ["O", "16m", 0.25, 0.25, 0.2002]], "relaxed_in": "r²SCAN+U (U = 2.4 eV on Ni and 1.4 eV on Ti)", "starting_structure": "a calculated one from the Materials Project"}, "values": {"log_moment_slope_with_log_volume": null, "hydrostatic_bulk_modulus_GPa": 134}, "ground_state": {"method": "r²SCAN+U", "program": "dft", "energy_above_hull_meV_per_atom": 15, "magnetic_order": "ferromagnetic", "kind_of_order_is_decided_in_this_method": false}, "notes_on_the_results": {"notes": ["With 2% less and more volume (steps of 0.02 in ln V), and the shape and atoms relaxed, in the same magnetic order, the pressure changes by +2.92 and −2.45 GPa, which is a bulk modulus of 134 GPa. Each 1% of volume changes a by 0.22% and c by 0.56%.", "The moments are too weak for a slope, at 0.043 μB per atom. From the squeezed cell to the stretched one, the integral of the spin density's size is 0.040, 0.043 and 0.045 μB per atom.", "Its elastic constants didn't settle whether the structure is mechanically stable, and these results are for it with its symmetry kept.", "The remaining notes are on the crystal's structure and ground state.", "The magnetic order is undecided, since the lowest states are too close to rank with confidence.", "The ground state's Fermi level lies about 0.7 eV below a gap of about 1.7 eV, with 1 hole between them for every 50 atoms.", "The crystal comes out as a metal with its U, which suits insulators: a U favours moments, and an order of charges or orbitals that would open a gap can be missed."]}, "run_times": {"this_property": ["r²SCAN+U relaxation in a fixed cell, 7 runs (50 atoms, 140 k-points, spin-polarised): from 6.0 min (4 steps) to 15 min (7 steps) on 16 vCPUs (Intel Xeon), summing to 59 min.", "r²SCAN+U relaxation in a fixed cell (50 atoms, 140 k-points, spin-polarised, 6 steps): 21 min on 32 vCPUs (Intel Xeon).", "Together these used 27 vCPU-hours."]}}